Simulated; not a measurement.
{"formula": "K4VCl6", "space_group": "P4/mnc", "property": "effective masses", "method": {"name": "r²SCAN+U+rVV10 without spin–orbit coupling or phonons, as the bare bands' conductivity masses, averaged over each edge's carriers at 300 K", "program": "The DFT code and BoltzTraP2 26.3.1"}, "notes": ["A carrier's mass is the harmonic mean over directions.", "The distance to the next band is the least at one k-point, among the states within 0.1 eV of the edge.", "The moments are held in their order, which a real crystal may have lost at 300 K. Another order, even of nearly the same energy, can halve or double a heavy mass.", "Values are capped at 50 mₑ. A heavier mass is only rough, and the interpolation's noise can make it far too light.", "These masses can depend strongly on the U, and with the same U two codes differed by a quarter in one of our tests. Real carriers in such a crystal may hop as small polarons, which are left out.", "The remaining notes are on the crystal's structure and ground state.", "In our tests on five chlorides and bromides, the gap in r²SCAN with a U was up to 1.5 eV too narrow.", "r²SCAN+U+rVV10 can choose the wrong magnetic order, or give one to a crystal that really has none."], "caution": "Some of these results are doubtful; see the notes after them.", "values": {"electron_mass_mₑ": 31, "electron_masses_by_direction_mₑ": {"in the ab plane": 21, "along c": "over 50"}, "electron_density_of_states_mass_mₑ": 15, "effective_density_of_conduction_states_at_300_K_per_cm3": 1.5e+21, "conduction_bottom_at": "Γ", "distance_to_the_next_conduction_band_of_its_spin_eV": 0.07, "hole_mass_mₑ": "over 50", "hole_masses_by_direction_mₑ": {"in the ab plane": "over 50", "along c": 34}, "hole_density_of_states_mass_mₑ": 24, "effective_density_of_valence_states_at_300_K_per_cm3": 3e+21, "valence_top_at": "X", "distance_to_the_next_valence_band_of_its_spin_eV": 0.0}, "structure": {"cell": {"a": 8.233, "c": 8.712}, "sites": [["K", "8g", 0.1627, 0.6627, 0.25], ["V", "2a", 0, 0, 0], ["Cl", "4e", 0, 0, 0.2845], ["Cl", "8h", 0.1021, 0.2944, 0]], "relaxed_in": "r²SCAN+U+rVV10 (U = 1 eV on V)", "starting_structure": "a calculated one from the Alexandria database"}, "ground_state": {"method": "r²SCAN+U+rVV10", "program": "dft", "energy_above_hull_meV_per_atom": 26, "magnetic_order": "antiferromagnetic", "kind_of_order_is_decided_in_this_method": false}, "notes_on_the_results": {"notes": ["Electrons, whose edge lies at Γ: 21.0 mₑ in the ab plane and 320 along c, with a harmonic mean of 30.5. Their density-of-states mass, with all bands and valleys, is 15.0 mₑ. At the edge's own wavevector, the next band of its spin lies 0.07 eV higher. Among the states within 0.1 eV of the edge, that vertical distance is no smaller.", "The valence band comes within 0.02 eV of its top at Γ too.", "Holes, whose edge lies at X: 120 mₑ in the ab plane and 33.5 along c, with a harmonic mean of 65. Their band comes within 0.02 eV of that edge at Γ, where the gap counts as direct. Their density-of-states mass, with all bands and valleys, is 24.5 mₑ. At the edge's own wavevector, the next band of its spin lies 0.02 eV lower. Among the states within 0.1 eV of the edge, that vertical distance falls to zero.", "The remaining notes are on the crystal's structure and ground state.", "The crystal lies 26 meV per atom above another structure of this formula, one built by analogy with a form of K₄MnBr₆, in space group R-3c.", "The magnetic order is undecided, since the lowest states are too close to rank with confidence. The spins lie 7.3 Å or more apart and hardly couple, so they would be paramagnetic at all but the lowest temperatures.", "The gap depends on the order: in r²SCAN+U+rVV10 and on the same k-points, another state, with a net moment of 3.0 μB per formula unit, has a gap that is 0.07 eV narrower."], "on_the_method": {"known_error": "We have no test on magnets or on bands as narrow as its electrons' and holes', whose masses depend strongly on the functional and the U, and whose real carriers often hop as small polarons."}}, "run_times": {"this_property": ["r²SCAN+U+rVV10 single point with band energies, 4 runs (22 atoms, 5×5×5 k-mesh, spin-polarised): from 14 s (bands at 21 k-points) to 93 s (bands at 320 k-points) on 16 vCPUs, summing to 4.1 min.", "BoltzTraP2, band interpolation and Boltzmann transport (22 atoms, 12 bands, 108 irreducible k-points): 3 s on 4 vCPUs (AMD EPYC).", "Together these used 65 vCPU-minutes."]}}